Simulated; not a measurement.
{"formula": "AuCl", "space_group": "I4_1/amd", "property": "point defect", "of": {"defect": "Cl vacancy"}, "method": {"name": "HSE06 supercell at one k-point, with the atoms held where r²SCAN+rVV10 left them after a search in PBEsol, and corrected for its size", "program": "VASP 6.6.1, with our DFT code for the band gap and the permittivities, and pydefect 0.10.1 for the correction", "known_error": "Seven anion vacancies' levels were 0.5 eV from measured ones on average."}, "notes": ["Charges from +1 to −1 were calculated, in a supercell of 48 atoms whose images lie 10.9 Å apart. There, at one mean-value k-point, away from Γ, VASP relaxed seven defect structures with PBEsol, and then, with r²SCAN+rVV10, the best at each charge that the defect held. A relaxation stops, often at its first step in the second functional, once it is predicted to gain under 4 meV more in the first or 8 meV in the second, and that gain is counted. One that runs out of steps may have up to 50 meV left. The size correction (after Kumagai and Oba) uses a static permittivity of 5.6 to 5.7 by axis.", "The remaining notes are on the crystal's structure and ground state.", "In our tests on compounds of Rh, Ir, Pd, Pt or Au with oxygen or a halogen, the gap in r²SCAN+rVV10 was typically 30 to 50% narrower than HSE06's, which may itself be too wide.", "With spin–orbit coupling a gap in r²SCAN+rVV10 is usually too narrow, so it needn't be nearer the real one than the gap without."], "caution": "Some of these results are doubtful; see the notes after them.", "values": {"host_band_gap_eV": 2.15, "stable_charges": [1, 0, -1], "transition_levels": [{"charges": "+1/0", "above_valence_band_eV": 0.05, "below_conduction_band_eV": 2.1}, {"charges": "0/-1", "above_valence_band_eV": 1.05, "below_conduction_band_eV": 1.1}]}, "structure": {"origin_choice": 2, "cell": {"a": 6.723, "c": 8.588}, "sites": [["Au", "8c", 0, 0, 0], ["Cl", "8e", 0, 0.25, 0.1844]], "relaxed_in": "r²SCAN+rVV10", "starting_structure": "a calculated one from the Materials Project"}, "ground_state": {"method": "r²SCAN+rVV10", "program": "our DFT code", "energy_above_hull_meV_per_atom": 9, "magnetic_order": "none"}, "notes_on_the_results": {"notes": ["VASP then ran HSE06 on three of the defect's structures and on the perfect cell, with the atoms held. Those are the states that were stable in r²SCAN or might become so, and the hybrid hasn't tested any other charge. The valence-band top is the perfect cell's highest level, moved by r²SCAN's step from its k-point to the true top, and the gap of 2.1 eV is HSE06's by our DFT code. These values leave out spin–orbit coupling, which narrows the ground state's gap by 0.36 eV.", "As the Fermi level rises through the gap, the defect's charge goes from +1 to 0, then −1. (+1/0) lies 0.05 eV above the valence-band top and 2.10 eV below the conduction-band bottom. (0/−1) lies 1.05 eV above the valence-band top and 1.10 eV below the conduction-band bottom.", "Counting from the valence-band top, the study from r²SCAN+rVV10's energies, in the same gap, has (+1/0) at 0.15 eV; (0/−1) at 0.98 eV.", "At a charge of +1, its 2 nearest Au (at first 2.31 Å away) move about 0.2 Å inwards. At a charge of 0, with one unpaired electron and 62% of the atoms' spin on four Au, its 2 nearest Au (at first 2.31 Å away) move about 0.15 Å inwards. At a charge of −1, its 2 nearest Au (at first 2.31 Å away) move about 0.35 Å inwards.", "The level (+1/0) lies so near the valence-band top that the charge +1 may not be stable."]}, "run_times": {"this_property": ["Our DFT code, r²SCAN single point, 2 runs (8 atoms): 6 s (75 k-points) and 8 s (192 k-points) on 4 vCPUs (AMD EPYC).", "Our DFT code, r²SCAN single point with band energies, 2 runs (8 atoms, 75 k-points): 6 s (bands at 3 k-points) and 9 s (bands at 59 k-points) on 4 vCPUs (AMD EPYC).", "Our DFT code, HSE06 single point with band energies (8 atoms, 75 k-points, bands at 1 k-point): 33 s on 16 vCPUs (AMD EPYC).", "Our DFT code, r²SCAN single point with band energies (8 atoms, 5×5×5 k-mesh, bands at 4 k-points): 6 s on 4 vCPUs (AMD EPYC).", "Our DFT code, r²SCAN DFPT Γ-point phonons, permittivity and Born charges with their ground state (8 atoms, 72 k-points, 6×6×6 k-mesh for the density and further k-points of its own for the field's response): 42 s on 16 vCPUs (AMD EPYC).", "pydefect, finite-size charge corrections, 12 runs: 2 to 3 s each on 4 vCPUs (AMD EPYC), summing to 32 s.", "Its runs, timed or not, include those on the perfect crystal, and the semilocal search for the defect's structures."]}}